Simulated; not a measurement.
{"formula": "Li3Cu2PtO6", "space_group": "C2/m", "property": "magnetic ground state among collinear orders", "method": {"name": "r²SCAN", "program": "dft", "known_error": "On oxides and halides that come out as metals without a U in our tests, it told rightly whether a magnet has a net moment or is an antiferromagnet in 25 of 44, and gave moments to 32 of 38 that have no magnetic order. Its competing phases and elements may have used any of our builds. Put on one zero, their energies agreed within 0.13 meV per atom in nine of ten, but about one magnetic run in fifty ended in another state."}, "notes": ["The moments are spins alone, and a site's is that within a sphere whose radius is about 0.4 of its atom's shortest bond.", "A label such as O1 counts that element's sites, in the structure's order.", "The values with spin–orbit coupling rest on a further run, with no atom moved and the spins started along c. All the others leave it out.", "r²SCAN binds monovalent Cu in oxides too weakly against divalent Cu and the metal, by about 0.1 eV for each Cu atom in our test against measurement. So it makes Cu₂O unstable against CuO and Cu, though the real one is stable.", "Without a U, r²SCAN can turn an insulating oxide or halide with moments into a metal.", "r²SCAN can give a metal moments that are too large, or that the real one lacks, and can choose the wrong order."], "caution": "Some of these results are doubtful; see the notes after them.", "structure": {"cell": {"a": 5.242, "b": 8.793, "c": 5.126, "beta": 111.84}, "sites": [["Li", "2a", 0, 0, 0], ["Li", "4g", 0, 0.3275, 0], ["Cu", "4h", 0, 0.1667, 0.5], ["Pt", "2d", 0, 0.5, 0.5], ["O", "4i", 0.248, 0, 0.719], ["O", "8j", 0.234, 0.3329, 0.7377]], "relaxed_in": "r²SCAN", "starting_structure": "a calculated one from the Alexandria database"}, "values": {"magnetic_order": "ferromagnetic", "kind_of_order_is_decided_in_this_method": false, "net_moment_μB_per_formula_unit": 3.0, "magnetisation_T": 0.32, "site_moments_μB": {"Cu": 0.83, "Pt": 0.07, "O1": 0.22, "O2": 0.19}, "spin_polarisation_at_fermi_level_percent": -100, "whole_band_gap_of_the_insulating_spin_eV": 2.66, "with_spin_orbit": {"sizes_of_spin_moments_μB": {"Cu": 0.83, "O": 0.2}, "net_spin_moment_μB_per_formula_unit": 2.99}, "without_it_on_the_same_k_points": {"sizes_of_spin_moments_μB": {"Cu": 0.83, "O": 0.2}, "net_spin_moment_μB_per_formula_unit": 3.0}, "list_of_orders": [{"order": "parallel spins", "energy_meV_per_magnetic_atom": 0}, {"order": "spins opposed in none of the Cu–Cu pairs at 2.93 Å, none at 3.00 Å and all at 5.03 Å", "energy_meV_per_magnetic_atom": 1.5}, {"order": "spins opposed in none of the Cu–Cu pairs at 2.93 Å, all at 3.00 Å and none at 5.03 Å", "energy_meV_per_magnetic_atom": 22}, {"order": "spins opposed in all of the Cu–Cu pairs at 2.93 Å, half at 3.00 Å and half at 5.03 Å", "energy_meV_per_magnetic_atom": 25}]}, "ground_state": {"method": "r²SCAN", "program": "dft", "energy_above_hull_meV_per_atom": 42}, "notes_on_the_results": {"notes": ["By their coarse meshes of k-points, the list's energies can be several meV off.", "The polarisation is averaged over about 0.1 eV, and is negative since it favours the minority spin.", "The magnetic order is undecided, since the lowest states are too close to rank with confidence. One of them has opposed spins and no net moment, and the values are for another.", "This is the lowest state found from 14 collinear starts. The list's distances and energies, per Cu, are from rougher runs with fewer k-points, on the structure relaxed from parallel spins. With the two compared states relaxed and with the full k-points, the best other state lies 1.5 meV per Cu higher. The list leaves out further states, from +27 up.", "It is a half-metal, with its gap in the majority spin."]}}